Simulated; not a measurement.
{"formula": "CdSe", "space_group": "P6_3mc", "property": "the optical frequencies, with the atoms that move in each", "method": {"name": "lattice dynamics at Γ, starting from the crystal as relaxed in MS2", "program": "VASP 6.6.1", "run_in": "MS2", "as_run": ["VASP calculated the vibrations at Γ from displacements in MS2, for the relaxed crystal."], "in_general": "The harmonic frequencies at the zone centre of the primitive cell are calculated in the ground state's own method and magnetic order, for a metal or an insulator. They leave out the longitudinal shift, anharmonicity and the rest of the zone, so they can't show that a crystal is stable. Against 15 or more crystals' measurements, r²SCAN's and HSE06's highest frequency was typically 2 or 3% off, more if soft. Our DFT code gives the force constants, or VASP the forces on displaced atoms, from which our own scripts take them. The scripts impose the crystal's symmetry and the acoustic sum rule, and find the modes."}, "notes": ["VASP calculated the vibrations at Γ from displacements in MS2, for the relaxed crystal."], "structure": {"cell": {"a": 4.322, "c": 7.049}, "sites": [["Cd", "2b", "1/3", "2/3", 0], ["Se", "2b", "1/3", "2/3", 0.3758]], "relaxed_in": "MS2", "starting_structure": "a measured one from the Crystallography Open Database"}, "values": {"lowest_optical_vibration_at_Γ_in_cm⁻¹": 33, "highest_vibration_at_Γ_without_the_longitudinal_shift_in_cm⁻¹": 183}, "notes_on_the_results": {"notes": ["Optical vibrations at Γ in cm⁻¹, each with the element that has the largest share of its kinetic energy: 33 (×2, 65% Cd), 121 (86% Cd), 161 (59% Se), 165 (×2, 59% Se), 169 (×2, 65% Se), 183 (86% Se). In a polar crystal these are the transverse frequencies.", "Each element's frequency in cm⁻¹, if one of its atoms moved in every primitive cell, all in step, with the other atoms held, as a root mean square over sites and directions: Cd 109 and Se 139. The root mean square of all the frequencies at Γ, with the three acoustic ones as zero, is 125 cm⁻¹."]}, "run_times": {"this_calculation": ["VASP, MS2 forces in one displaced cell for Γ phonons, 8 runs (4 atoms): from 55 s (245 k-points) to 3.0 min (1,008 k-points) on 16 vCPUs, summing to 14 min."]}}